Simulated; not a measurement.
{"formula": "Ag6InGa2", "space_group": "P-1", "property": "plasma frequency and Fermi velocity", "method": {"name": "r²SCAN", "program": "The DFT code and BoltzTraP2 26.3.1", "known_error": "In our tests on 28 metals, its plasma frequencies missed the measured ones by 13% in the median and were mostly too high, most of all in the magnets Fe and FeSn, at 1.7 and 2.6 times the measured."}, "notes": ["BoltzTraP2 interpolated the bands from 14078 irreducible k-points. The sums over the Fermi surface are at 300 K, without spin–orbit coupling. The plasma frequency is Drude's, unscreened. All electrons are taken to have one mean free path λ, which isn't calculated. Correlations that make electrons heavier are left out."], "values": {"plasma_frequency_eV": 5.92, "rms_fermi_velocity_1e5_m_per_s": 10.3, "resistivity_times_mean_free_path_1e-16_ohm_m2": 15.4, "lowest_plasma_frequency_eV": 5.24, "highest_plasma_frequency_eV": 6.83, "resistivity_times_mean_free_path_along_best_axis_1e-16_ohm_m2": 11.9, "resistivity_times_mean_free_path_along_worst_axis_1e-16_ohm_m2": 18.3}, "structure": {"cell": {"a": 5.09, "b": 5.361, "c": 7.036, "alpha": 78.44, "beta": 67.92, "gamma": 65.06}, "sites": [["Ag", "2i", 0.0279, 0.2306, 0.5652], ["Ag", "2i", 0.2298, 0.3853, 0.0959], ["Ag", "2i", 0.3971, 0.6536, 0.6732], ["In", "1a", 0, 0, 0], ["Ga", "2i", 0.4886, 0.8841, 0.2748]], "relaxed_in": "r²SCAN", "starting_structure": "a calculated one from the Alexandria database"}, "ground_state": {"method": "r²SCAN", "program": "dft", "energy_above_hull_meV_per_atom": 43, "magnetic_order": "none"}, "notes_on_the_results": {"notes": ["The plasma frequency is 6.83 eV at 22° from [11−1], 5.58 at 21° from [1−10] and 5.24 at 13° from c, with a root mean square of 5.92. On their own k-mesh, these sums have 0.22 states per eV and atom at the Fermi level.", "The resistivity times λ is 11.9 × 10⁻¹⁶ Ω m² at 21° from [11−1], 17.7 at 18° from [1−1−1] and 18.3 at 6° from [1−11], with a harmonic mean of 15.4."]}, "run_times": {"this_property": ["r²SCAN single point with band energies, 26 runs (9 atoms, 280 k-points): from 13 s (bands at 244 k-points) to 35 s (bands at 1,083 k-points) on 16 vCPUs, summing to 11 min.", "BoltzTraP2, band interpolation and Boltzmann transport, 3 runs (9 atoms, 5 bands): from 11 s (244 irreducible k-points) to 34 s (1,838 irreducible k-points) on 4 vCPUs, summing to 60 s.", "BoltzTraP2, band interpolation and Boltzmann transport, 2 runs (9 atoms, 5 bands): 86 s (5,306 irreducible k-points) and 12 min (14,078 irreducible k-points) on 32 vCPUs (AMD EPYC).", "Together these used 10 vCPU-hours."]}}